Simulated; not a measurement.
{"formula": "RbNiIO6", "space_group": "P312", "property": "orbital make-up of the electronic states", "method": {"name": "r²SCAN, with Löwdin's projections of the states", "program": "our DFT code", "known_error": "In our tests on 61 crystals, our DFT code and VASP agreed within 0.05 eV on a centre and 1 point on a share nine times in ten, but another choice of orbitals often changes a share by 10 to 60% of itself, and typically moves a centre by 0.1 eV, or by 0.3 for an early metal's d and 0.7 for a metal's p."}, "notes": ["Our DFT code projects the states on free atoms' orbitals, made orthogonal by Löwdin's method, and our own script averages over energy, so counts and shares are approximate.", "A shell's centre is the mean energy of the middle 80% of its filled states, over all its element's atoms, and its marks are the means around their 10% and 90% points. Its count includes its share of the bonds, so a formally empty shell has one too.", "What a shell has below the lowest energy that is counted, as in the 2s bands of N, O and F, is left out, so its count can be short.", "Energies are from the valence-band top, and states are counted down to −12 eV, or −17 for Rb 4p. A shell may have gaps between its marks, so its centre is a mean and needn't be a level. Weight in a distant band can pull a mark far out, and the centre too.", "The shares of the highest filled and the lowest empty state are means over any states that are degenerate with them. Those within 0.3 eV can differ, since a flatter band nearby can outweigh that state.", "The rest of the states lies in shells that aren't named, such as most elements' outer s, or in no orbital, as between the atoms. Most metals' empty p shells aren't projected on, so their neighbours' counts and shares take in part of that weight.", "These states are calculated without spin–orbit coupling, which would split I 5p and Rb 4p.", "The remaining notes are on the crystal's structure and ground state.", "The gap in r²SCAN is typically 20 to 30% too narrow, by our tests."], "structure": {"cell": {"a": 4.959, "c": 6.449}, "sites": [["Rb", "1a", 0, 0, 0], ["Ni", "1d", "1/3", "2/3", 0.5], ["I", "1f", "2/3", "1/3", 0.5], ["O", "6l", 0.0029, 0.3776, 0.6634]], "relaxed_in": "r²SCAN", "starting_structure": "a calculated one from the Alexandria database"}, "values": {"filled_shells": {"Rb 4p": {"electrons_per_atom": 6.0, "centre_eV": -8.06, "lower_mark_eV": -8.1, "upper_mark_eV": -7.6}, "Ni 3d": {"electrons_per_atom": 8.0, "centre_eV": -2.63, "lower_mark_eV": -4.9, "upper_mark_eV": -0.4}, "I 5p": {"electrons_per_atom": 1.4, "centre_eV": -6.05, "lower_mark_eV": -6.5, "upper_mark_eV": -3.3}, "O 2p": {"electrons_per_atom": 4.9, "centre_eV": -2.52, "lower_mark_eV": -5.9, "upper_mark_eV": -0.5}}, "shares_within_0.3_eV_of_the_valence_band_top_percent": {"O 2p": 70, "Ni 3d": 28, "I 5p": 1, "the rest": 1}, "shares_within_0.3_eV_of_the_conduction_band_bottom_percent": {"O 2p": 47, "Ni 3d": 46, "I 5p": 2, "the rest": 5}, "shares_of_the_highest_filled_state_percent": {"O 2p": 67, "Ni 3d": 31, "I 5p": 1, "the rest": 1}, "shares_of_the_lowest_empty_state_percent": {"O 2p": 46, "Ni 3d": 46, "I 5p": 3, "the rest": 5}}, "ground_state": {"method": "r²SCAN", "program": "our DFT code", "energy_above_hull_meV_per_atom": 3, "magnetic_order": "none"}, "notes_on_the_results": {"notes": ["The highest energy at which Rb 4p holds most of the states is −7.90 eV, and the next band begins 1.30 eV above that."]}, "run_times": {"this_property": ["Our DFT code, r²SCAN single point with density of states (9 atoms, 144 k-points, 1,521-point k-mesh for the density of states): 21 s on 16 vCPUs (Intel Xeon)."]}}